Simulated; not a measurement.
{"formula": "CoIn2O4", "space_group": "Fd-3m", "property": "band gap and magnetic moments under pressure", "method": {"name": "r²SCAN+U (U = 2.3 eV on Co), from cells of slightly less and more volume with the shape and atoms relaxed, at 0 K", "program": "dft", "known_error": "In our tests of r²SCAN on nine mostly stiff crystals without moments, the gap's dE/d ln V was on average 1.0 eV from the measured one and its dE/dP 7 meV per GPa, though a soft crystal's error per GPa can be many times that, and those tests say nothing of a magnet's slopes."}, "notes": ["The remaining notes are on the crystal's structure and ground state.", "In our tests on oxides, the gap in r²SCAN with a U missed measured ones by 0.5 eV on average, and was about as often too wide as too narrow.", "r²SCAN+U can choose the wrong magnetic order, or give one to a crystal that really has none."], "structure": {"origin_choice": 2, "cell": {"a": 8.949}, "sites": [["Co", "8a", 0.125, 0.125, 0.125], ["In", "16d", 0.5, 0.5, 0.5], ["O", "32e", 0.2566, 0.2566, 0.2566]], "relaxed_in": "r²SCAN+U (U = 2.3 eV on Co)", "starting_structure": "a calculated one from the Open Quantum Materials Database"}, "values": {"gap_slope_with_pressure_meV_per_GPa": 9.0, "gap_slope_with_log_volume_eV": -1.42, "least_direct_gap_slope_with_log_volume_eV": -1.42, "log_moment_slope_with_log_volume": 0.03, "hydrostatic_bulk_modulus_GPa": 157}, "ground_state": {"method": "r²SCAN+U", "program": "dft", "energy_above_hull_meV_per_atom": 30, "band_gap_eV": 1.62, "magnetic_order": "antiferromagnetic"}, "notes_on_the_results": {"notes": ["With 2% less and more volume (steps of 0.02 in ln V), and the shape and atoms relaxed, in the same magnetic order, the pressure changes by +3.29 and −3.01 GPa, which is a bulk modulus of 157 GPa.", "The r²SCAN+U gap changes by +28 meV when squeezed and by −29 meV when stretched, so dE/d ln V is −1.42 eV and dE/dP is 9.0 meV per GPa.", "The gap stays direct, so the least direct gap has nearly the same slope.", "The integral of the spin density's size, which is 0.43 μB per atom, changes by −0.07% when squeezed and by +0.06% when stretched, so d ln m/d ln V is 0.03."]}, "run_times": {"this_property": ["r²SCAN+U relaxation in a fixed cell, 5 runs (28 atoms, 108 k-points, spin-polarised): from 15 s (1 step) to 28 s (3 steps) on 16 vCPUs (AMD EPYC), summing to 1.8 min.", "r²SCAN+U single point with band energies, 3 runs (28 atoms, 108 k-points, bands at 22 k-points, spin-polarised): 17 to 19 s each on 16 vCPUs (AMD EPYC), summing to 55 s.", "Together these used 43 vCPU-minutes."]}}